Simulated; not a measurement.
{"formula": "Ce4OS6", "space_group": "P6_3mc", "property": "band gap", "method": {"name": "HSE06, without phonons or spin–orbit coupling", "program": "dft", "known_error": "In our tests HSE06 and r²SCAN disagreed on which magnets are half-metals, as on Co₂MnSi and Co₂FeSi, and we have no test of one spin's gap against measurement."}, "notes": ["HSE06 exaggerates a metal's splitting of the spins, and can make a half-metal of one that really has no such gap, or no moments.", "The calculation keeps the crystal's symmetry, so it could miss a gap that needs orbitals or charges to order, or atoms to pair.", "The remaining notes are on the crystal's structure and ground state.", "r²SCAN leaves the 4f electron of trivalent Ce at the Fermi level, which can make an insulator a metal. A partly filled 4f shell has several states in r²SCAN, and a calculation can end in one that is up to 0.1 eV per atom above the lowest.", "r²SCAN can give a metal moments that are too large, or that the real one lacks, and can choose the wrong order."], "caution": "Some of these results are doubtful; see the notes after them.", "structure": {"cell": {"a": 9.038, "c": 6.862}, "sites": [["Ce", "2b", "1/3", "2/3", 0], ["Ce", "6c", 0.1905, 0.8095, 0.4538], ["O", "2b", "1/3", "2/3", 0.3434], ["S", "6c", 0.1389, 0.8611, 0.0666], ["S", "6c", 0.4671, 0.5329, 0.7316]], "relaxed_in": "r²SCAN", "starting_structure": "a calculated one from the Alexandria database"}, "values": {"band_gap_eV": 0.0, "gap_of_one_spin_eV": 3.31, "sizes_of_the_largest_moments_within_atomic_spheres_μB": {"Ce": 0.81, "S": 0.15}}, "ground_state": {"method": "r²SCAN", "program": "dft", "energy_above_hull_meV_per_atom": 12, "band_gap_eV": 0.0, "magnetic_order": "ferromagnetic", "kind_of_order_is_decided_in_this_method": false}, "notes_on_the_results": {"notes": ["It is a half-metal in HSE06: the minority spin has a gap of 3.31 eV, with the Fermi level about 0.5 eV above the gap's lower edge.", "HSE06's state is the lower of two that were found with the d or f orbitals filled differently, by 8 meV per atom.", "In r²SCAN it is a half-metal too.", "The remaining notes are on the crystal's structure and ground state.", "The magnetic order is undecided, since the runs disagree on how the lowest states rank."]}, "run_times": {"this_property": ["HSE06 single point with band energies (22 atoms, 36 k-points, bands at 7 k-points, spin-polarised): 23 min on 16 vCPUs (AMD EPYC).", "HSE06 single point with band energies (22 atoms, 36 k-points, bands at 7 k-points, spin-polarised): 67 min on 32 vCPUs (Intel Xeon).", "PBEsol+U single point, 2 runs (22 atoms, 12 k-points, spin-polarised): 82 s to 8.2 min each on 4 vCPUs (Intel Xeon).", "PBEsol+U search for the lowest filling of the orbitals (22 atoms, 12 k-points, spin-polarised, light settings): 5.2 min on 4 vCPUs (Intel Xeon).", "Together these used 43 vCPU-hours."]}}